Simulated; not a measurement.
{"formula": "Sr3MgGe2", "space_group": "Ibam", "property": "electric field gradients and quadrupole couplings", "method": {"name": "r²SCAN", "program": "dft", "known_error": "In our tests on 74 crystals, 83 quadrupole couplings of various elements lay typically 10% from the measured ones, and within 25% four times in five, though small ones can be far off."}, "notes": ["The gradients are for atoms at rest. Vzz is the tensor's principal value of largest size. A coupling is the size of eQVzz/h, for the isotope's tabulated quadrupole moment Q (Stone, IAEA, INDC(NDS)-0833, 2021). A site's number counts its element's sites in the structure's order."], "caution": "Some of these results are doubtful; see the notes after them.", "structure": {"cell": {"a": 7.493, "b": 14.792, "c": 6.805}, "sites": [["Sr", "4a", 0, 0, 0.25], ["Sr", "8j", 0.1779, 0.3161, 0], ["Mg", "4b", 0.5, 0, 0.25], ["Ge", "8j", 0.2195, 0.6097, 0]], "relaxed_in": "r²SCAN", "starting_structure": "a calculated one from the Alexandria database"}, "values": {"sites": {"Sr1": {"Vzz_1e21_V_per_m2": -5.69, "asymmetry": 0.7, "isotope": "87Sr", "quadrupole_coupling_size_MHz": 42.0, "highest_NQR_line_MHz": 6.71}, "Sr2": {"Vzz_1e21_V_per_m2": 6.33, "asymmetry": 0.92, "isotope": "87Sr", "quadrupole_coupling_size_MHz": 46.7, "highest_NQR_line_MHz": 7.22}, "Mg": {"Vzz_1e21_V_per_m2": -0.063, "asymmetry": 0.58, "Vzz_axis": "along a", "isotope": "25Mg", "quadrupole_coupling_size_MHz": 0.305, "highest_NQR_line_MHz": 0.086}, "Ge": {"Vzz_1e21_V_per_m2": -6.4, "asymmetry": 0.85, "isotope": "73Ge", "quadrupole_coupling_size_MHz": 30.3, "highest_NQR_line_MHz": 4.75}}}, "ground_state": {"method": "r²SCAN", "program": "dft", "energy_above_hull_meV_per_atom": 70, "magnetic_order": "none"}, "notes_on_the_results": {"notes": ["Where the asymmetry is near 1, Vzz's sign and axis say little.", "The remaining notes are on the crystal's structure and ground state.", "At its size, the gap in r²SCAN is typically 20 to 40% too narrow, by our tests, and can be under half the real one."]}, "run_times": {"this_property": ["r²SCAN single point with electric field gradients (12 atoms, 120 k-points): 9 s on 4 vCPUs (AMD EPYC)."]}}